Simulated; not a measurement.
{"formula": "Pt2In2O7", "space_group": "Fd-3m", "property": "elastic stiffness", "method": {"name": "r²SCAN, from the stresses under strains of about 1% with the atoms relaxed, at 0 K", "program": "dft", "known_error": "In our tests of r²SCAN on semiconductors and insulators without moments, the bulk modulus was typically 6% from the measured one (167 crystals), and the shear modulus 4%, mostly too high (57)."}, "notes": ["The constants are the independent ones, in Voigt's notation.", "The first three moduli are a polycrystal's, as Hill's means of Reuss's and Voigt's bounds, and they give the sound speeds and the Debye temperature. The hydrostatic bulk modulus is a single crystal's, in the limit of zero pressure. The minimum conductivity is Cahill's estimate of what vibrations alone would carry in the same solid fully disordered, at high temperature, and isn't the crystal's.", "An elastically stable crystal can still have unstable vibrations.", "The values leave out spin–orbit coupling.", "The remaining notes are on the crystal's structure and ground state.", "In our tests on compounds of Rh, Ir, Pd, Pt or Au with oxygen or a halogen, the gap in r²SCAN was typically 30 to 50% narrower than HSE06's, which may itself be too wide.", "With spin–orbit coupling a gap in r²SCAN is usually too narrow, so it needn't be nearer the real one than the gap without."], "values": {"bulk_modulus_GPa": 222, "shear_modulus_GPa": 110, "young_modulus_GPa": 283, "poisson_ratio": 0.29, "elastically_stable": true, "elastic_constants_GPa": {"C11": 379, "C12": 144, "C44": 105}, "density_g_per_cm3": 9.74, "hydrostatic_bulk_modulus_GPa": 222, "bulk_modulus_bounds_GPa": [222, 222], "shear_modulus_bounds_GPa": [110, 110], "universal_anisotropy_index": 0.01, "bulk_over_shear_modulus": 2.02, "young_moduli_along_x_y_z_GPa": [299, 299, 299], "linear_compressibilities_along_x_y_z_per_TPa": [1.5, 1.5, 1.5], "longitudinal_sound_speed_km_per_s": 6.15, "transverse_sound_speed_km_per_s": 3.36, "mean_sound_speed_km_per_s": 3.75, "debye_temperature_K": 497, "minimum_lattice_thermal_conductivity_W_per_m_K": 1.4}, "structure": {"origin_choice": 2, "cell": {"a": 9.993}, "sites": [["Pt", "16c", 0, 0, 0], ["In", "16d", 0.5, 0.5, 0.5], ["O", "8b", 0.375, 0.375, 0.375], ["O", "48f", 0.3426, 0.125, 0.125]], "relaxed_in": "r²SCAN", "starting_structure": "a calculated one from the Materials Project"}, "ground_state": {"method": "r²SCAN", "program": "dft", "energy_above_hull_meV_per_atom": 0, "magnetic_order": "none"}, "run_times": {"this_property": ["r²SCAN relaxation in a fixed cell for the elastic constants, 2 runs (22 atoms, 4×4×4 k-mesh): 10 s (3 steps) and 13 s (4 steps) on 16 vCPUs (AMD EPYC)."]}}